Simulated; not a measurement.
{"material": "amorphous Ge₀.₅Ta₀.₅O₁.₉₃N₀.₂₁ on GaN", "family": "amorphous insulators on GaN and silicon carbide", "design": {"channel": "GaN", "host": "Ta", "guest": "Ge", "share": 0.5, "nitrogen": 0.1}, "what": "band alignment of amorphous Ge₀.₅Ta₀.₅O₁.₉₃N₀.₂₁ on GaN(0001)", "method": "The line-up is the mean of 10 stacks in r²SCAN, and the insulator's edges are the median of 6 vibrating cells in dielectric-dependent PBE0. All were quenched with the learned potential PET-MAD. The channel's edges are HSE06's, with spin–orbit coupling. The code is our DFT code, but for the channel's lattice and spin–orbit shift and the permittivity, which are VASP's. The interfaces are abrupt, with no interlayer. A stack has a gap if r²SCAN gives it over 0.3 eV at its one k-point. The others are averaged in, and the barriers are unsound if they are the majority. The optical permittivity is from r²SCAN in VASP.", "check_against_measurements": {"summary": "Barriers for holes were compared with 18 photoemission values from three groups, mostly of simple oxides on GaN. A change of insulator within one group's values was 0.63 eV off, against 1.03 eV for predicting no change, but among the metal oxides alone it was hardly better than predicting no change. Barriers for electrons failed the same check (1.6 eV off, no better than no change), and oxynitrides, the interface's own dipole and the other properties are unchecked.", "properties": {"barrier for holes": {"bar": "missed, with an error in a change of 0.63 eV, where 0.5 was allowed and predicting no change gives 1.03", "least_change_taken_as_resolved": "0.65 eV"}}, "failed": {"barrier for electrons": "an error in a change of 1.63 eV, against a bar of 0.50 and 1.60 for predicting no change"}}, "known_limit": "Against 12 measured cases on GaN and SiC, ten of this method's conduction edges were within about 0.8 eV, as often high as low. MgO's was about 3 eV too low, and that of an oxide of Al and Ti 1.5 eV too high. So a change in the barrier for electrons between insulators was no better than predicting none.", "caveats": ["By our own rule, a cell is partly crystallised if its cations' strongest Bragg peak is over half a perfect crystal's. Glassy ones have 0.15 to 0.4 of it, and some lie between.", "The hybrid's gaps of these glasses can miss those of real films by about 2 eV either way. Silica's is 9.9 eV against a measured 8.9 (Afanas'ev and Stesmans, 2000), and MgO's barriers on GaN are 2.3 eV for holes and 0.1 for electrons, against a measured 1.2 and 2.8 (Supardan and colleagues, 2019)."], "against_photoemission": "This very pair wasn't compared. In the check's Ta₂O₅ on GaN, the insulator's conduction edge over the channel's valence edge is 0.78 eV above one group's measured value, and the barrier for holes is 0.44 eV above one group's measured value. Nitrogen moves the valence edge, and this design may miss by another amount.", "percent_of_stacks_with_a_gap": 100.0, "channel_gap_ev": 3.154, "values": {"electron_barrier_ev": 1.265, "hole_barrier_ev": 0.937, "insulator_gap_ev": 5.356, "density_g_cm3": 5.457, "optical_permittivity": 3.486}, "standard_errors_of_sampling": {"electron_barrier_ev": 0.15, "hole_barrier_ev": 0.122, "insulator_gap_ev": 0.078, "density_g_cm3": 0.098, "optical_permittivity": 0.063}, "partly_crystallised_but_counted_with_the_rest": {"stacks": "0 of 10", "cells_of_the_glass": "0 of 6"}, "definitions": "The barrier for holes is the channel's valence edge less the insulator's, and that for electrons is the insulator's conduction edge less the channel's. By our own rule, the glass's valence edge passes over one filled level for every 20 anions, which in oxides usually puts it 0.2 to 0.7 eV under the highest, and with nitrogen can put it further. Its conduction edge passes over up to as many empty levels that are spread over fewer than ten atoms.", "run_times": ["r²SCAN and HSE06 on the channel's crystal in our DFT code (4 atoms): 11 s on 16 vCPUs (Intel Xeon).", "melt, quench and vibrations of the glass with PET-MAD, 6 runs (107 atoms): 2,530 to 3,588 s each on 4 vCPUs (AMD EPYC).", "r²SCAN relaxation of the glass in our DFT code, 6 runs (107 atoms): 284 to 947 s each on 16 vCPUs (AMD EPYC, Intel Xeon).", "levels of the glass in our DFT code, once with HSE06 and twice with dielectric-dependent PBE0, 6 runs (107 atoms): 314 to 461 s each on 16 vCPUs (AMD EPYC, Intel Xeon).", "melt and quench of the insulator on the channel with PET-MAD, 10 runs (290 atoms): 833 to 2,041 s each on 16 vCPUs (AMD EPYC, Intel Xeon).", "r²SCAN relaxation of the stack in our DFT code, 10 runs (380 atoms): 496 to 804 s each on 16 vCPUs (AMD EPYC, Intel Xeon)."]}